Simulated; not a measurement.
{"formula": "ZrNi2Si2", "space_group": "I4/mmm", "property": "phonon-limited electrical resistivity", "method": {"name": "Harmonic phonons and their coupling to the electrons by linear response in r²SCAN, without spin–orbit coupling, and then the Boltzmann equation, whose result our own script scales to the converged plasma energy", "program": "dft", "known_error": "In our tests it gave 0.35 to 1.6 times the measured resistivities of 37 compounds, and typically 0.85 times."}, "notes": ["The mesh of phonons stands for a supercell 11 Å wide. The electrons' smearing of 0.4 eV, with which the phonons were calculated, can hide a weak charge-density wave. For the sums over the Fermi surface, the phonons and their coupling were interpolated onto a much denser mesh.", "The resistivity that is given without an axis is the inverse of the conductivity's mean over directions, the mean free path is a mean too, and the plasma energy a root mean square.", "In our tests on 20 superconductors, λ in r²SCAN was typically 1.5 times the value inferred from experiment."], "caution": "Some of these results are doubtful; see the notes after them.", "structure": {"cell": {"a": 3.752, "c": 9.636}, "sites": [["Zr", "2a", 0, 0, 0], ["Ni", "4d", 0, 0.5, 0.25], ["Si", "4e", 0, 0, 0.3792]], "relaxed_in": "r²SCAN", "starting_structure": "a measured one from the Crystallography Open Database"}, "values": {"resistivity_300K_microohm_cm": 12, "resistivity_by_axis_300K_microohm_cm": {"a": 16, "c": 8.6}, "resistivity_rise_300K_percent_per_K": 0.38, "resistivity_77K_microohm_cm": 1.6, "resistivity_of_8nm_wire_along_best_of_three_axes_300K_microohm_cm": 17, "current_weighted_mean_free_path_300K_nm": 8.6, "drude_lifetime_300K_fs": 14, "electronic_thermal_conductivity_by_wiedemann_franz_300K_W_per_m_K": 59, "plasma_energy_eV": 5.4, "plasma_energy_by_axis_eV": {"a": 4.7, "c": 6.5}, "root_mean_square_fermi_speed_1e6_m_per_s": 0.54, "states_of_both_spins_at_fermi_level_per_eV_per_atom": 0.51, "electron_phonon_coupling_lambda": 0.3, "transport_electron_phonon_coupling": 0.33, "phonon_energy_below_which_half_of_the_transport_coupling_lies_meV": 19, "phonon_energy_below_which_half_of_the_resistivity_at_77K_lies_meV": 18}, "ground_state": {"method": "r²SCAN", "program": "dft", "energy_above_hull_meV_per_atom": 0, "magnetic_order": "none"}, "notes_on_the_results": {"notes": ["In μΩ cm, the resistivity is 1207 times the transport coupling, λ_tr, over the square of the plasma energy in eV, times 0.93 for how fully 300 K excites the phonons, and times 0.97 for the rest: the current favours the states that scatter least, and the bands change within kT of the Fermi level. The rise with temperature and the value at 77 K are by Ziman's formula, which at 77 K lay 10 to 80% above the full Boltzmann equation in our tests.", "The wire is a square one along c, the best of three directions at right angles, whose walls scatter every electron diffusely. Wires in other directions may differ: in our two tests on cubic metals, they gave up to 7% more in NiAl, and about twice as much in ReO₃.", "The mean free path isn't scaled to the converged plasma energy, and its convergence with the mesh for the Fermi surface wasn't checked. With an eighth of the points on the mesh for the Fermi surface, the resistivity comes out 1% lower, and the wire's differs by 1%. The full mesh's density of states is within 3% of the converged one. The phonons' own mesh wasn't refined. The phonons were calculated directly at none of the wavevectors that would double the primitive cell, so an instability there could be missed."]}, "run_times": {"this_property": ["r²SCAN single point, 2 runs (5 atoms): 4 s (147 k-points) and 11 s (1,600 k-points) on 4 vCPUs (Intel Xeon).", "r²SCAN relaxation (5 atoms, 576 k-points, 3 steps): 9 s on 4 vCPUs (Intel Xeon).", "r²SCAN DFPT electron–phonon coupling with its ground state, Boltzmann resistivity and Eliashberg equations (5 atoms, 9×9×9 k-mesh, 3×3×3 q-mesh, 22×22×22 fine k- and q-mesh): 32 min on 60 vCPUs (Intel Xeon).", "Together these used 32 vCPU-hours."]}}